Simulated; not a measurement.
{"defect": "a vacancy of Ge", "place": "4.1 Å into the Ge from interface 1, Ge(111) under GeO₂", "stack": "GeO₂ on Ge(111)", "series": ["the Ge vacancy in a stack of GeO₂ on Ge(111), by its depth at interface 1, Ge(111) under GeO₂"], "model": "The clean cell has 187 atoms and is 12.0 × 10.6 Å in the plane. It repeats 16 Å of Ge and 12 Å of amorphous GeO₂, with no vacuum. In the plane the Ge has r²SCAN's lattice constant (a = 5.677 Å). The film is one small, fully bonded network of about 3.7 g/cm³, which stands in for the glass. The channel's atoms with one, two and three bonds to O number 7, 0 and 1 at interface 1, and 7, 0 and 1 at interface 2. The cell is one of 48 networks that were annealed by switching bonds under a model of springs, with four H atoms on chosen sorts of site. The learned potential PET-MAD relaxed the lowest, and r²SCAN chose among eight for a low energy, a clean gap, a small field in the channel and a usual density. The cell was aged until 47 anneals and pushes with PET-MAD proposed nothing that r²SCAN put 0.01 eV lower. r²SCAN then relaxed its atoms and its period. A real interface has many local structures, and this is only one.", "method": "Plane-wave PAW DFT in our DFT code, with waves that fade out about a cutoff of 510 eV and end at 561, the one k-point (¼, ¼, ¼) and 0.01 eV of Gaussian smearing. The meta-GGA r²SCAN and the screened hybrid HSE06 each relaxed all the atoms, at a fixed lattice. The learned potential PET-MAD, which knows no charge, relaxed 66 starts near this site and proposed 28 forms. Rough neutral single points, and then the relaxed states' orbitals, suggested which charges could be stable with the Fermi level between about -0.2 and 1.2 eV on HSE06's scale below. No charge past ±4 was tried, nor past ±2 in a cell that differs from the clean one only by an O atom or an added H. r²SCAN relaxed the likeliest forms, and some that were built by rule, with the charge +4, +3, +2, +1, 0, −1, −2, −3 or −4. In each charge that it held, it also relaxed any new form among the lowest two that another learned potential found from those forms and 32 or more distortions. That search had two rounds, whose starts and forms are counted together, repeats included. The second had more and other distortions, and handed up to twice as many forms to r²SCAN. HSE06 relaxed the lowest of them and further starts, with the charge +2, +1, 0, −1, −2, −3 or −4. Each charge's lowest state was then solved again, in every functional, with a free spin and a search for lower electronic states. A charge counts only if it stays at the defect. Its periodic images are removed by this study's own solution of Komsa and Pasquarello's model, with a Gaussian charge and a fitted dipole between layers of calculated permittivity, lined up at the far atoms. As a check, HSE06 relaxed each state again in a cell of twice the area, without that search. A layer's band edges are calculated apart, in the same functional on a k-mesh, and lined up by the potential at its inner atoms. They are the bulk material's, and lack a thin layer's confinement, though a monolayer's are those of the lone sheet. A crystal's have r²SCAN's shift from spin–orbit coupling, which nothing else has, and a glass's lie in the tails of its bands. No energy has vibrations or temperature.", "known_errors": "Against 10 measured levels of dangling bonds at Si and SiC under SiO₂, HSE06 was 0.58 eV off on average (28% of the gap). That failed our check, as it did no better between like cases than predicting no change. On Si its +1/0 levels were on average 0.31 eV too low (28%), and its 0/−1 levels 0.13 eV too high (12%). On SiC those of a C adatom over a second-layer C, which may not be the measured centre, were 2.01 eV too high (62%). Against 46 measured levels of main-group defects in bulk crystals, placed in the middle of such stacks' channels, HSE06 gave a value for 43, and was 0.13 eV off on average (7% of the gap). That missed our marks, but beat predicting no change between like cases. Against 24 measured levels of transition metals placed likewise, HSE06 was 0.18 eV off on average (13% of the gap). That passed our check. Against 9 measured levels in insulators, which are less surely assigned, HSE06 gave a value for 7, and was 0.54 eV off on average (8% of the insulator's calculated gap), mostly too low. That missed our marks, but beat predicting no change between like cases. Against 36 measured valence offsets at insulators, HSE06 was 0.73 eV off on average (36% of their size), mostly too low. That missed our marks, but beat predicting no change between like cases. HSE06's isotropic hyperfine couplings were a median of 22% from 9 measured ones. That missed our marks, but beat predicting no change between like cases. This stack's HSE06 barrier for holes from Ge into amorphous GeO₂, as a mean over its interfaces, is 0.59 eV (15%) under the median of 3 laboratories' measurements, which span 0.9 eV. A 4×4 k-mesh moved r²SCAN's formation energies of seven defects by up to 0.03 eV (about 1%) in a stack on Si that is 12 Å wide, and a Si vacancy's by 0.18 eV (about 5%) in one of 11 Å. The search for forms had one round unless the method says two, and it can miss a lower one, above all in a glass. After one round, a harder search put some charge over 0.1 eV lower in r²SCAN in 18 of 70 random defects, by 0.55 eV on average (19% of those formation energies) and up to 1.3. After two, a third round did so in 8 of 50 others, by 0.47 eV on average (23% of those formation energies) and up to 1.0. A state with fewer than two unpaired electrons had our DFT code's light search for lower electronic states, and its standard one lowered none of 180 such states. In 139 defects, VASP's r²SCAN levels on the same structures differed by 0.02 eV on average (0.8% of the first layer's HSE06 gap).", "notes": ["In charge −2 the atoms ended in different forms in HSE06 and r²SCAN, so part of their difference is one of structure.", "A cell of twice the area moves HSE06's energy of charge +1 by -0.20 eV and 0 by -0.16 eV, so the values aren't converged to better than that.", "At a level outside the gap of Ge, one of the two charges would in time give its carrier to those bands. It stays at the defect here, since this thin cell's gap is wider or its own atoms hold it."], "conventions": "Edges, levels and orbitals count from each functional's own valence edge of Ge, where that layer comes nearest to the defect. A formation energy has the Fermi level there, and exchanges atoms with Ge. A solid element has its r²SCAN structure, a dense k-mesh, and no spin unless it's Cr, Mn, Fe, Co or Ni. Atoms keep their numbers in the clean stack. The near atoms' places count from the defect's centre, with z across the layers. Each is at its periodic image nearest that, so a bond may cross the cell's edge. An IAO charge is an atom's charge in our DFT code's intrinsic atomic orbitals. A distortion includes any shift of whole layers against each other, which so small a cell can exaggerate.", "the_site_in_the_clean_stack_in_HSE06": {"atoms": [{"atom": "Ge69", "bonds_angstrom": ["Ge 2.465", "Ge 2.473", "Ge 2.482", "Ge 2.524"], "bond_angles_degrees": [103.6, 106.6, 108.9, 111.7, 112.2, 113.2], "iao_charge": -0.01}], "distances_between_its_neighbours_angstrom": [3.89, 3.97, 4.02, 4.13, 4.15, 4.18]}, "band_edges_eV": {"HSE06": {"Ge": {"valence": 0.0, "conduction": 0.67}, "amorphous GeO₂": {"valence": -3.27, "conduction": 1.92}}, "HISS": {"Ge": {"valence": 0.0, "conduction": 0.93}, "amorphous GeO₂": {"valence": -3.76, "conduction": 2.52}}, "TASK": {"Ge": {"valence": 0.0, "conduction": 0.73}, "amorphous GeO₂": {"valence": -2.85, "conduction": 2.38}}, "r²SCAN": {"Ge": {"valence": 0.0, "conduction": 0.26}, "amorphous GeO₂": {"valence": -2.61, "conduction": 1.33}}, "G₀W₀ from HSE06, in the bulk crystal, on HSE06's scale, with no like correction to the defect's levels": {"known_error": "G₀W₀'s edges aren't shown to be better than the hybrids'.", "Ge": {"valence": -0.51, "conduction": 0.27}}}, "lowest held charges as the Fermi level rises through the gap of Ge": {"HSE06": ["0", "−1", "−2", "−3"], "HISS": ["+1", "0", "−1", "−2", "−3"], "TASK": ["0", "−2", "−3"], "r²SCAN": ["0", "−1", "−2"]}, "charge_transition_levels": [{"charges": "+1/0", "eV": {"HSE06": -0.24, "HISS": 0.02, "TASK": -0.33, "r²SCAN": -0.36}, "against Ge": {"under the valence edge": ["HSE06", "TASK", "r²SCAN"], "in the gap": ["HISS"]}, "in_HSE06": {"both_charges_can_be_the_lowest": true, "from the edges of Ge, eV": {"over_valence": -0.24, "under_conduction": 0.91}, "from the edges of amorphous GeO₂, eV": {"over_valence": 3.03, "under_conduction": 2.16}, "at the fixed atoms of charge +1": {"vertical_level_eV": -0.03, "relaxation_energy_eV": 0.21}, "at the fixed atoms of charge 0": {"vertical_level_eV": -0.49, "relaxation_energy_eV": 0.25}, "eV in a cell of twice the area": -0.2}}, {"charges": "0/−1", "eV": {"HSE06": 0.21, "HISS": 0.35, "TASK": 0.1, "r²SCAN": 0.06}, "against Ge": {"in the gap": ["HSE06", "HISS", "TASK", "r²SCAN"]}, "in_HSE06": {"both_charges_can_be_the_lowest": true, "mass_weighted_distortion_angstrom_root_u": 3.1, "from the edges of Ge, eV": {"over_valence": 0.21, "under_conduction": 0.45}, "from the edges of amorphous GeO₂, eV": {"over_valence": 3.48, "under_conduction": 1.7}, "at the fixed atoms of charge 0": {"vertical_level_eV": 0.34, "relaxation_energy_eV": 0.12}, "at the fixed atoms of charge −1": {"vertical_level_eV": 0.09, "relaxation_energy_eV": 0.13}, "eV in a cell of twice the area": 0.28}}, {"charges": "−1/−2", "eV": {"HSE06": 0.28, "HISS": 0.48, "TASK": 0.04, "r²SCAN": 0.15}, "against Ge": {"in the gap": ["HSE06", "HISS", "TASK", "r²SCAN"]}, "in_HSE06": {"both_charges_can_be_the_lowest": true, "note": "The two charges differ in their bonds, so the distortion and any relaxation energy include that rebonding, which may have a barrier.", "from the edges of Ge, eV": {"over_valence": 0.28, "under_conduction": 0.38}, "from the edges of amorphous GeO₂, eV": {"over_valence": 3.55, "under_conduction": 1.63}, "at the fixed atoms of charge −1": {"vertical_level_eV": 0.65, "relaxation_energy_eV": 0.37}, "at the fixed atoms of charge −2": {"vertical_level_eV": 0.04, "relaxation_energy_eV": 0.25}, "eV in a cell of twice the area": 0.39}}, {"charges": "−2/−3", "eV": {"HSE06": 0.62, "HISS": 0.9, "TASK": 0.64, "r²SCAN": 0.36}, "against Ge": {"in the gap": ["HSE06", "HISS", "TASK"], "over the conduction edge": ["r²SCAN"]}, "in_HSE06": {"both_charges_can_be_the_lowest": true, "mass_weighted_distortion_angstrom_root_u": 23.1, "note": "The two charges differ in their bonds, so the distortion and any relaxation energy include that rebonding, which may have a barrier.", "from the edges of Ge, eV": {"over_valence": 0.62, "under_conduction": 0.04}, "from the edges of amorphous GeO₂, eV": {"over_valence": 3.89, "under_conduction": 1.3}, "at the fixed atoms of charge −2": {"vertical_level_eV": 0.95, "relaxation_energy_eV": 0.33}, "at the fixed atoms of charge −3": {"vertical_level_eV": 0.44, "relaxation_energy_eV": 0.18}, "eV in a cell of twice the area": 0.63}}, {"charges": "−3/−4", "eV": {"HSE06": 0.78, "HISS": 1.04, "TASK": 0.83, "r²SCAN": 0.59}, "against Ge": {"over the conduction edge": ["HSE06", "HISS", "TASK", "r²SCAN"]}, "in_HSE06": {"both_charges_can_be_the_lowest": true, "mass_weighted_distortion_angstrom_root_u": 2.6, "from the edges of Ge, eV": {"over_valence": 0.78, "under_conduction": -0.11}, "from the edges of amorphous GeO₂, eV": {"over_valence": 4.04, "under_conduction": 1.14}, "at the fixed atoms of charge −3": {"vertical_level_eV": 0.91, "relaxation_energy_eV": 0.14}, "at the fixed atoms of charge −4": {"vertical_level_eV": 0.69, "relaxation_energy_eV": 0.09}, "eV in a cell of twice the area": 0.85}}], "U = E(q+1) + E(q−1) − 2E(q), in eV, by q": {"+1": {"r²SCAN": 0.29}, "0": {"HSE06": 0.46, "HISS": 0.33, "TASK": 0.43, "r²SCAN": 0.43}, "−1": {"HSE06": 0.07, "HISS": 0.13, "TASK": -0.06, "r²SCAN": 0.08}, "−2": {"HSE06": 0.34, "HISS": 0.42, "TASK": 0.6, "r²SCAN": 0.21}, "−3": {"HSE06": 0.15, "HISS": 0.14, "TASK": 0.19, "r²SCAN": 0.23}}, "charge_states": [{"charge": "+1", "formation_energy_eV": {"HSE06": 3.32, "HISS": 3.7, "r²SCAN": 3.31}, "in_HSE06": {"net_spin_moment_mu_B": 1, "atoms": [{"atom": "Ge55", "bonds_angstrom": {"Ge46": 2.467, "Ge70": 2.473, "Ge68": 2.543}, "bond_angles_degrees": [99.9, 101.1, 101.7], "iao_charge": -0.09, "iao_charge_in_the_clean_stack": 0.0}, {"atom": "Ge56", "bonds_angstrom": {"Ge47": 2.466, "Ge64": 2.468, "Ge66": 2.521}, "bond_angles_degrees": [104.2, 107.3, 110.1], "iao_charge": 0.02, "iao_charge_in_the_clean_stack": 0.01}, {"atom": "Ge59", "bonds_angstrom": {"Ge50": 2.447, "Ge67": 2.491, "Ge65": 2.5}, "bond_angles_degrees": [104.9, 106.3, 110.4], "iao_charge": -0.03, "iao_charge_in_the_clean_stack": 0.0}, {"atom": "Ge78", "bonds_angstrom": {"O160": 1.925, "Ge84": 2.417, "Ge82": 2.521, "Ge83": 2.549}, "bond_angles_degrees": [56.2, 109.5, 114.8, 115.2, 121.1, 122.5], "iao_charge": 0.37, "iao_charge_in_the_clean_stack": -0.07}], "distances_across_the_defect_angstrom": {"Ge55–Ge56": 3.51, "Ge55–Ge59": 3.64, "Ge56–Ge59": 3.69, "Ge55–Ge78": 4.88, "Ge56–Ge78": 5.02, "Ge59–Ge78": 5.1}, "new_bonds_angstrom": {"Ge78–O160": 1.92}, "largest_move_of_a_host_atom_angstrom": {"within 5 Å": 1.06, "beyond": 0.48}, "hirshfeld_spins": {"Ge59": 0.38, "Ge55": 0.14, "Ge67": 0.07}, "hyperfine_couplings_MHz": [{"atom": "Ge59", "isotope": "Ge-73", "isotropic": -137.7, "principal_values": [-174.4, -120.1, -118.5]}, {"atom": "Ge55", "isotope": "Ge-73", "isotropic": -106.0, "principal_values": [-117.7, -100.6, -99.5]}, {"atom": "Ge56", "isotope": "Ge-73", "isotropic": -21.1, "principal_values": [-24.0, -23.5, -15.8]}, {"atom": "Ge70", "isotope": "Ge-73", "isotropic": -19.7, "principal_values": [-22.8, -18.7, -17.6]}], "localised_orbitals": [{"eV": -0.7, "spin": "up", "filling": 1.0, "share_on_the_near_atoms": 0.45, "largest_shares": {"Ge59": 0.15, "Ge55": 0.1, "Ge67": 0.03, "Ge70": 0.03}}, {"eV": -0.02, "spin": "down", "filling": 0.0, "share_on_the_near_atoms": 0.65, "largest_shares": {"Ge59": 0.16, "Ge55": 0.14, "Ge56": 0.08, "Ge67": 0.05}}, {"eV": 0.14, "spin": "up", "filling": 0.0, "share_on_the_near_atoms": 0.66, "largest_shares": {"Ge56": 0.25, "Ge55": 0.07, "Ge66": 0.05, "Ge59": 0.05}}, {"eV": 0.3, "spin": "down", "filling": 0.0, "share_on_the_near_atoms": 0.67, "largest_shares": {"Ge59": 0.19, "Ge56": 0.16, "Ge65": 0.05, "Ge60": 0.05}}], "included_correction_for_periodic_images_eV": -0.02, "near_atoms_angstrom": {"Ge55": [-0.04, -1.82, -0.95], "Ge56": [-1.84, 1.2, -0.98], "Ge59": [1.85, 1.3, -0.99], "Ge78": [-0.06, 0.02, 3.56], "Ge68": [1.95, -3.22, -0.21], "Ge70": [-1.89, -3.31, -0.26], "Ge84": [-0.07, 2.37, 3.02], "Ge64": [-3.94, 0.16, -0.18], "Ge65": [3.94, 0.16, -0.24], "Ge66": [-1.92, 3.54, -0.05], "Ge46": [0.01, -2.18, -3.39], "Ge82": [-2.25, -1.18, 3.2], "Ge83": [2.19, -1.14, 3.27], "Ge67": [1.97, 3.63, -0.12], "Ge47": [-1.94, 1.26, -3.44], "Ge50": [1.96, 1.29, -3.43], "Ge79": [-1.96, -3.36, 2.15], "O160": [-0.3, 1.41, 4.86]}}, "change of HSE06's formation energy in a cell of twice the area, eV": -0.2, "higher_forms_without_the_electronic_search": {"r²SCAN": [{"eV_higher": 0.71, "net_spin_moment_mu_B": 1}, {"eV_higher": 0.79, "net_spin_moment_mu_B": 1, "new_bonds_angstrom": {"Ge55–Ge56": 2.62, "Ge56–Ge59": 2.48, "Ge56–Ge84": 2.77, "Ge78–O160": 1.79}, "broken_bonds_angstrom": {"Ge47–Ge56": 2.94, "Ge56–Ge64": 3.69, "Ge56–Ge66": 3.78, "Ge84–O160": 3.12}}]}}, {"charge": "0", "formation_energy_eV": {"HSE06": 3.08, "HISS": 3.72, "r²SCAN": 2.94}, "in_HSE06": {"net_spin_moment_mu_B": 0, "atoms": [{"atom": "Ge55", "bonds_angstrom": {"Ge70": 2.461, "Ge46": 2.473, "Ge68": 2.578}, "bond_angles_degrees": [97.9, 98.6, 102.6], "iao_charge": -0.08, "iao_charge_in_the_clean_stack": 0.0}, {"atom": "Ge56", "bonds_angstrom": {"Ge47": 2.492, "Ge64": 2.522, "Ge66": 2.592}, "bond_angles_degrees": [98.0, 102.6, 103.3], "iao_charge": 0.02, "iao_charge_in_the_clean_stack": 0.01}, {"atom": "Ge59", "bonds_angstrom": {"Ge50": 2.482, "Ge67": 2.492, "Ge65": 2.552}, "bond_angles_degrees": [95.5, 98.8, 102.1], "iao_charge": -0.16, "iao_charge_in_the_clean_stack": 0.0}, {"atom": "Ge78", "bonds_angstrom": {"O160": 1.911, "Ge84": 2.424, "Ge82": 2.527, "Ge83": 2.553}, "bond_angles_degrees": [58.5, 109.7, 113.8, 115.6, 121.0, 122.0], "iao_charge": 0.37, "iao_charge_in_the_clean_stack": -0.07}], "distances_across_the_defect_angstrom": {"Ge55–Ge56": 3.18, "Ge56–Ge59": 3.22, "Ge55–Ge59": 3.49, "Ge55–Ge78": 4.86, "Ge56–Ge78": 4.87, "Ge59–Ge78": 4.87}, "new_bonds_angstrom": {"Ge78–O160": 1.91}, "largest_move_of_a_host_atom_angstrom": {"within 5 Å": 1.05, "beyond": 0.49}, "localised_orbitals": [{"eV": -0.46, "spin": "both", "filling": 1.0, "share_on_the_near_atoms": 0.59, "largest_shares": {"Ge59": 0.2, "Ge55": 0.1, "Ge67": 0.06, "Ge50": 0.04}}, {"eV": 0.34, "spin": "both", "filling": 0.0, "share_on_the_near_atoms": 0.63, "largest_shares": {"Ge56": 0.17, "Ge55": 0.1, "Ge66": 0.06, "Ge68": 0.06}}], "included_correction_for_periodic_images_eV": -0.06, "near_atoms_angstrom": {"Ge55": [-0.16, -1.79, -0.95], "Ge56": [-1.64, 1.03, -0.95], "Ge59": [1.57, 1.24, -0.87], "Ge78": [-0.07, 0.04, 3.55], "Ge68": [1.89, -3.17, -0.24], "Ge84": [-0.05, 2.38, 2.95], "Ge65": [3.84, 0.24, -0.28], "Ge70": [-1.93, -3.36, -0.28], "Ge64": [-3.9, 0.17, -0.23], "Ge66": [-1.89, 3.46, -0.1], "Ge46": [0.0, -2.17, -3.39], "Ge82": [-2.26, -1.17, 3.18], "Ge83": [2.19, -1.12, 3.26], "Ge50": [1.98, 1.33, -3.32], "Ge47": [-1.91, 1.25, -3.41], "Ge67": [2.0, 3.6, -0.19], "Ge79": [-1.97, -3.36, 2.14], "O160": [-0.3, 1.41, 4.86]}}, "change of HSE06's formation energy in a cell of twice the area, eV": -0.16, "higher_forms_without_the_electronic_search": {"r²SCAN": [{"eV_higher": 0.61, "net_spin_moment_mu_B": 0}, {"eV_higher": 0.75, "net_spin_moment_mu_B": 0}]}}, {"charge": "−1", "formation_energy_eV": {"HSE06": 3.29, "HISS": 4.07, "r²SCAN": 3.0}, "in_HSE06": {"net_spin_moment_mu_B": 1, "atoms": [{"atom": "Ge55", "bonds_angstrom": {"Ge70": 2.481, "Ge46": 2.488, "Ge68": 2.541}, "bond_angles_degrees": [96.9, 98.1, 98.2], "iao_charge": -0.13, "iao_charge_in_the_clean_stack": 0.0}, {"atom": "Ge56", "bonds_angstrom": {"Ge47": 2.504, "Ge64": 2.517, "Ge66": 2.554}, "bond_angles_degrees": [98.4, 99.2, 102.0], "iao_charge": -0.06, "iao_charge_in_the_clean_stack": 0.01}, {"atom": "Ge59", "bonds_angstrom": {"Ge50": 2.494, "Ge67": 2.504, "Ge65": 2.527}, "bond_angles_degrees": [95.0, 98.1, 99.5], "iao_charge": -0.14, "iao_charge_in_the_clean_stack": 0.0}, {"atom": "Ge78", "bonds_angstrom": {"O160": 1.894, "Ge84": 2.437, "Ge82": 2.531, "Ge83": 2.562}, "bond_angles_degrees": [61.9, 109.5, 113.3, 115.6, 121.2, 121.4], "iao_charge": 0.38, "iao_charge_in_the_clean_stack": -0.07}], "distances_across_the_defect_angstrom": {"Ge56–Ge59": 3.19, "Ge55–Ge56": 3.24, "Ge55–Ge59": 3.32, "Ge55–Ge78": 4.79, "Ge56–Ge78": 4.8, "Ge59–Ge78": 4.82}, "new_bonds_angstrom": {"Ge78–O160": 1.89}, "largest_move_of_a_host_atom_angstrom": {"within 5 Å": 1.03, "beyond": 0.5}, "hirshfeld_spins": {"Ge56": 0.22, "Ge55": 0.1, "Ge66": 0.07, "Ge68": 0.06}, "hyperfine_couplings_MHz": [{"atom": "Ge56", "isotope": "Ge-73", "isotropic": -218.7, "principal_values": [-236.3, -210.6, -209.1]}, {"atom": "Ge55", "isotope": "Ge-73", "isotropic": -106.2, "principal_values": [-113.3, -103.4, -101.9]}, {"atom": "Ge59", "isotope": "Ge-73", "isotropic": -29.7, "principal_values": [-31.9, -29.1, -28.0]}, {"atom": "Ge68", "isotope": "Ge-73", "isotropic": -25.0, "principal_values": [-31.3, -21.9, -21.6]}], "localised_orbitals": [{"eV": -0.24, "spin": "up", "filling": 1.0, "share_on_the_near_atoms": 0.61, "largest_shares": {"Ge59": 0.19, "Ge55": 0.1, "Ge67": 0.07, "Ge70": 0.04}}, {"eV": -0.14, "spin": "down", "filling": 1.0, "share_on_the_near_atoms": 0.63, "largest_shares": {"Ge59": 0.18, "Ge55": 0.13, "Ge67": 0.07, "Ge70": 0.05}}, {"eV": 0.13, "spin": "up", "filling": 1.0, "share_on_the_near_atoms": 0.6, "largest_shares": {"Ge56": 0.15, "Ge55": 0.09, "Ge68": 0.06, "Ge66": 0.06}}, {"eV": 0.66, "spin": "down", "filling": 0.0, "share_on_the_near_atoms": 0.63, "largest_shares": {"Ge56": 0.18, "Ge55": 0.08, "Ge66": 0.06, "Ge68": 0.06}}], "included_correction_for_periodic_images_eV": -0.02, "near_atoms_angstrom": {"Ge55": [-0.04, -1.73, -0.9], "Ge59": [1.57, 1.17, -0.85], "Ge56": [-1.62, 1.1, -0.88], "Ge78": [-0.07, 0.06, 3.54], "Ge84": [-0.04, 2.4, 2.85], "Ge68": [1.92, -3.23, -0.27], "Ge70": [-1.88, -3.29, -0.3], "Ge65": [3.85, 0.24, -0.31], "Ge64": [-3.9, 0.23, -0.25], "Ge46": [0.02, -2.18, -3.35], "Ge66": [-1.94, 3.52, -0.14], "Ge82": [-2.25, -1.16, 3.16], "Ge83": [2.18, -1.12, 3.23], "Ge50": [1.97, 1.31, -3.31], "Ge47": [-1.93, 1.27, -3.35], "Ge67": [2.0, 3.56, -0.23], "Ge79": [-1.95, -3.35, 2.12], "O160": [-0.31, 1.39, 4.87]}}, "change of HSE06's formation energy in a cell of twice the area, eV": -0.1, "higher_forms_without_the_electronic_search": {"HSE06": [{"eV_higher": 0.07, "net_spin_moment_mu_B": 1, "new_bonds_angstrom": {"Ge78–O160": 1.8}, "broken_bonds_angstrom": {"Ge84–O160": 3.21}}], "r²SCAN": [{"eV_higher": 0.07, "net_spin_moment_mu_B": 1, "new_bonds_angstrom": {"Ge78–O160": 1.81}, "broken_bonds_angstrom": {"Ge84–O160": 3.18}}, {"eV_higher": 0.21, "net_spin_moment_mu_B": 1}, {"eV_higher": 0.28, "net_spin_moment_mu_B": 1}]}}, {"charge": "−2", "formation_energy_eV": {"HSE06": 3.58, "HISS": 4.54, "r²SCAN": 3.15}, "in_HSE06": {"net_spin_moment_mu_B": 0, "atoms": [{"atom": "Ge55", "bonds_angstrom": {"Ge46": 2.491, "Ge70": 2.508, "Ge68": 2.52}, "bond_angles_degrees": [95.7, 95.7, 97.6], "iao_charge": -0.15, "iao_charge_in_the_clean_stack": 0.0}, {"atom": "Ge56", "bonds_angstrom": {"Ge66": 2.465, "Ge64": 2.501, "Ge47": 2.603}, "bond_angles_degrees": [98.4, 100.8, 105.9], "iao_charge": -0.01, "iao_charge_in_the_clean_stack": 0.01}, {"atom": "Ge59", "bonds_angstrom": {"Ge65": 2.481, "Ge50": 2.483, "Ge67": 2.502}, "bond_angles_degrees": [97.7, 98.4, 102.4], "iao_charge": -0.14, "iao_charge_in_the_clean_stack": 0.0}, {"atom": "Ge78", "bonds_angstrom": {"O160": 1.806, "Ge84": 2.511, "Ge82": 2.522, "Ge83": 2.561}, "bond_angles_degrees": [98.6, 106.5, 107.7, 109.2, 114.8, 118.2], "iao_charge": 0.45, "iao_charge_in_the_clean_stack": -0.07}, {"atom": "Ge84", "bonds_angstrom": {"Ge75": 2.507, "Ge78": 2.511, "Ge76": 2.573}, "bond_angles_degrees": [100.3, 110.4, 110.5], "iao_charge": 0.0, "iao_charge_in_the_clean_stack": 0.54}, {"atom": "O160", "bonds_angstrom": {"Ge106": 1.741, "Ge78": 1.806}, "bond_angles_degrees": [133.0], "iao_charge": -0.81, "iao_charge_in_the_clean_stack": -0.82}], "distances_across_the_defect_angstrom": {"Ge55–Ge59": 3.28, "Ge56–Ge59": 3.48, "Ge55–Ge56": 3.51, "Ge56–Ge78": 4.62, "Ge55–Ge78": 4.79, "Ge59–Ge78": 4.91}, "new_bonds_angstrom": {"Ge78–O160": 1.81}, "broken_bonds_angstrom": {"Ge84–O160": 3.3}, "largest_move_of_a_host_atom_angstrom": {"within 5 Å": 1.56, "beyond": 0.67}, "localised_orbitals": [{"eV": -0.1, "spin": "both", "filling": 1.0, "share_on_the_near_atoms": 0.54, "largest_shares": {"Ge55": 0.12, "Ge67": 0.06, "Ge68": 0.05, "Ge59": 0.05}}, {"eV": 0.06, "spin": "both", "filling": 1.0, "share_on_the_near_atoms": 0.61, "largest_shares": {"Ge59": 0.18, "Ge56": 0.07, "Ge65": 0.06, "Ge60": 0.05}}, {"eV": 0.97, "spin": "both", "filling": 0.0, "share_on_the_near_atoms": 0.57, "largest_shares": {"Ge56": 0.13, "Ge84": 0.13, "Ge47": 0.05, "Ge59": 0.04}}], "included_correction_for_periodic_images_eV": 0.14, "near_atoms_angstrom": {"Ge55": [0.06, -1.6, -0.89], "Ge59": [1.74, 1.22, -0.86], "Ge56": [-1.73, 1.41, -0.59], "Ge84": [-0.15, 1.96, 1.8], "Ge78": [-0.12, 0.17, 3.56], "Ge70": [-1.85, -3.12, -0.31], "Ge68": [1.94, -3.17, -0.28], "Ge47": [-1.82, 1.32, -3.19], "Ge64": [-3.92, 0.3, -0.11], "Ge46": [0.07, -2.13, -3.32], "Ge65": [3.95, 0.26, -0.26], "Ge83": [2.05, -1.15, 3.29], "Ge82": [-2.23, -1.19, 3.24], "Ge50": [2.04, 1.33, -3.32], "Ge67": [2.06, 3.66, -0.37], "Ge66": [-2.08, 3.81, -0.2], "Ge79": [-1.97, -3.35, 2.1], "Ge76": [1.9, 3.49, 2.04], "Ge75": [-1.99, 3.6, 2.25], "O160": [-0.31, 1.22, 5.02], "Ge106": [-1.28, 1.09, 6.46]}}, "change of HSE06's formation energy in a cell of twice the area, eV": 0.0, "higher_forms_without_the_electronic_search": {"HSE06": [{"eV_higher": 0.08, "net_spin_moment_mu_B": 0}]}}, {"charge": "−3", "formation_energy_eV": {"HSE06": 4.2, "HISS": 5.44, "r²SCAN": 3.51}, "in_HSE06": {"net_spin_moment_mu_B": 1, "atoms": [{"atom": "Ge55", "bonds_angstrom": {"Ge70": 2.491, "Ge46": 2.506, "Ge68": 2.57}, "bond_angles_degrees": [95.4, 96.3, 97.3], "iao_charge": -0.07, "iao_charge_in_the_clean_stack": 0.0}, {"atom": "Ge56", "bonds_angstrom": {"Ge47": 2.511, "Ge64": 2.538, "Ge66": 2.572}, "bond_angles_degrees": [95.4, 97.4, 100.5], "iao_charge": -0.04, "iao_charge_in_the_clean_stack": 0.01}, {"atom": "Ge59", "bonds_angstrom": {"Ge50": 2.508, "Ge67": 2.522, "Ge65": 2.544}, "bond_angles_degrees": [94.4, 96.7, 100.9], "iao_charge": -0.11, "iao_charge_in_the_clean_stack": 0.0}, {"atom": "Ge78", "bonds_angstrom": {"Ge84": 2.472, "Ge83": 2.481, "Ge82": 2.487}, "bond_angles_degrees": [101.0, 105.3, 111.0], "iao_charge": -0.25, "iao_charge_in_the_clean_stack": -0.07}], "distances_across_the_defect_angstrom": {"Ge56–Ge59": 3.07, "Ge55–Ge56": 3.13, "Ge55–Ge59": 3.25, "Ge55–Ge78": 3.47, "Ge59–Ge78": 3.57, "Ge56–Ge78": 3.6}, "largest_move_of_a_host_atom_angstrom": {"within 5 Å": 0.51, "beyond": 0.77}, "hirshfeld_spins": {"Ge56": 0.16, "Ge55": 0.1, "Ge68": 0.07, "Ge66": 0.06}, "hyperfine_couplings_MHz": [{"atom": "Ge56", "isotope": "Ge-73", "isotropic": -203.0, "principal_values": [-214.4, -198.0, -196.7]}, {"atom": "Ge55", "isotope": "Ge-73", "isotropic": -124.9, "principal_values": [-132.3, -122.0, -120.5]}, {"atom": "Ge66", "isotope": "Ge-73", "isotropic": -24.7, "principal_values": [-31.4, -21.7, -21.1]}, {"atom": "Ge68", "isotope": "Ge-73", "isotropic": -23.4, "principal_values": [-30.9, -19.8, -19.4]}], "localised_orbitals": [{"eV": -0.01, "spin": "down", "filling": 1.0, "share_on_the_near_atoms": 0.68, "largest_shares": {"Ge78": 0.29, "Ge83": 0.07, "Ge82": 0.06}}, {"eV": 0.06, "spin": "up", "filling": 1.0, "share_on_the_near_atoms": 0.59, "largest_shares": {"Ge59": 0.17, "Ge55": 0.08, "Ge67": 0.06, "Ge70": 0.04}}, {"eV": 0.14, "spin": "down", "filling": 1.0, "share_on_the_near_atoms": 0.6, "largest_shares": {"Ge59": 0.16, "Ge55": 0.1, "Ge67": 0.06, "Ge70": 0.04}}, {"eV": 0.47, "spin": "up", "filling": 1.0, "share_on_the_near_atoms": 0.57, "largest_shares": {"Ge56": 0.11, "Ge55": 0.08, "Ge68": 0.06, "Ge66": 0.05}}, {"eV": 0.91, "spin": "down", "filling": 0.0, "share_on_the_near_atoms": 0.59, "largest_shares": {"Ge56": 0.14, "Ge55": 0.09, "Ge68": 0.06, "Ge66": 0.06}}], "included_correction_for_periodic_images_eV": 0.3, "near_atoms_angstrom": {"Ge55": [-0.04, -1.78, -0.86], "Ge56": [-1.55, 0.97, -0.87], "Ge59": [1.52, 1.07, -0.82], "Ge78": [0.01, -0.12, 2.19], "Ge65": [3.83, 0.15, -0.27], "Ge68": [1.91, -3.33, -0.23], "Ge82": [-2.07, -1.18, 3.04], "Ge70": [-1.89, -3.38, -0.35], "Ge64": [-3.88, 0.17, -0.25], "Ge84": [-0.11, 2.09, 3.29], "Ge66": [-1.92, 3.39, -0.1], "Ge83": [2.02, -1.22, 3.14], "Ge67": [1.96, 3.44, -0.08], "Ge46": [0.01, -2.24, -3.32], "Ge50": [1.96, 1.25, -3.28], "Ge47": [-1.94, 1.2, -3.34], "Ge79": [-1.97, -3.41, 2.05]}}, "change of HSE06's formation energy in a cell of twice the area, eV": 0.01, "higher_forms_without_the_electronic_search": {"HSE06": [{"eV_higher": 0.16, "net_spin_moment_mu_B": 1, "new_bonds_angstrom": {"Ge78–O160": 1.81}, "broken_bonds_angstrom": {"Ge84–O160": 3.34}}], "r²SCAN": [{"eV_higher": 0.2, "net_spin_moment_mu_B": 1, "new_bonds_angstrom": {"Ge78–O160": 1.82}, "broken_bonds_angstrom": {"Ge84–O160": 3.34}}]}}, {"charge": "−4", "formation_energy_eV": {"HSE06": 4.97, "HISS": 6.48, "r²SCAN": 4.1}, "in_HSE06": {"net_spin_moment_mu_B": 0, "atoms": [{"atom": "Ge55", "bonds_angstrom": {"Ge70": 2.512, "Ge46": 2.513, "Ge68": 2.531}, "bond_angles_degrees": [92.6, 95.8, 97.3], "iao_charge": -0.1, "iao_charge_in_the_clean_stack": 0.0}, {"atom": "Ge56", "bonds_angstrom": {"Ge47": 2.54, "Ge64": 2.546, "Ge66": 2.557}, "bond_angles_degrees": [93.0, 93.5, 97.7], "iao_charge": -0.11, "iao_charge_in_the_clean_stack": 0.01}, {"atom": "Ge59", "bonds_angstrom": {"Ge50": 2.519, "Ge65": 2.52, "Ge67": 2.536}, "bond_angles_degrees": [93.4, 95.8, 98.8], "iao_charge": -0.09, "iao_charge_in_the_clean_stack": 0.0}, {"atom": "Ge78", "bonds_angstrom": {"Ge84": 2.469, "Ge83": 2.485, "Ge82": 2.488}, "bond_angles_degrees": [101.1, 105.9, 111.2], "iao_charge": -0.23, "iao_charge_in_the_clean_stack": -0.07}], "distances_across_the_defect_angstrom": {"Ge56–Ge59": 3.0, "Ge55–Ge59": 3.11, "Ge55–Ge56": 3.16, "Ge55–Ge78": 3.44, "Ge56–Ge78": 3.49, "Ge59–Ge78": 3.51}, "largest_move_of_a_host_atom_angstrom": {"within 5 Å": 0.52, "beyond": 0.76}, "localised_orbitals": [{"eV": 0.19, "spin": "both", "filling": 1.0, "share_on_the_near_atoms": 0.68, "largest_shares": {"Ge78": 0.29, "Ge83": 0.07, "Ge82": 0.06}}, {"eV": 0.36, "spin": "both", "filling": 1.0, "share_on_the_near_atoms": 0.6, "largest_shares": {"Ge59": 0.15, "Ge55": 0.1, "Ge67": 0.07, "Ge70": 0.05}}, {"eV": 0.73, "spin": "both", "filling": 1.0, "share_on_the_near_atoms": 0.56, "largest_shares": {"Ge56": 0.11, "Ge55": 0.08, "Ge68": 0.06, "Ge66": 0.05}}], "included_correction_for_periodic_images_eV": 0.54, "near_atoms_angstrom": {"Ge56": [-1.49, 0.98, -0.78], "Ge55": [0.06, -1.77, -0.83], "Ge59": [1.51, 0.99, -0.8], "Ge78": [0.0, -0.1, 2.18], "Ge70": [-1.86, -3.32, -0.37], "Ge65": [3.83, 0.15, -0.3], "Ge82": [-2.08, -1.17, 3.03], "Ge64": [-3.87, 0.22, -0.27], "Ge84": [-0.11, 2.11, 3.27], "Ge68": [1.93, -3.38, -0.26], "Ge83": [2.02, -1.22, 3.11], "Ge67": [1.95, 3.39, -0.1], "Ge66": [-1.97, 3.41, -0.13], "Ge47": [-1.95, 1.2, -3.27], "Ge50": [1.95, 1.22, -3.27], "Ge46": [0.03, -2.27, -3.29], "Ge79": [-1.96, -3.4, 2.04]}}, "change of HSE06's formation energy in a cell of twice the area, eV": 0.09, "higher_forms_without_the_electronic_search": {"r²SCAN": [{"eV_higher": 0.33, "net_spin_moment_mu_B": 0, "new_bonds_angstrom": {"Ge78–O160": 1.83}, "broken_bonds_angstrom": {"Ge84–O160": 3.44}}, {"eV_higher": 0.53, "net_spin_moment_mu_B": 0}]}}], "HSE06's levels beyond that range, without the electronic search, eV": {"+2/+1": -0.54}, "charges_tried_and_not_held": {"r²SCAN": {"+4": "a hole lay in the stack's own filled states, wholly or in part", "+3": "a hole lay in the stack's own filled states, wholly or in part"}}, "agreement_of_the_functionals": {"formation_energies_of_one_sign": "6 of 6"}, "run_times": ["r²SCAN relaxation in our DFT code (187 atoms): 116 s on 16 vCPUs (AMD EPYC).", "search of the defect's forms with the learned potential PET-MAD, 2 runs (186 atoms): 268 to 323 s each on 16 vCPUs (AMD EPYC).", "r²SCAN single point with a search for lower states in our DFT code (187 atoms): 158 s on 16 vCPUs (AMD EPYC).", "r²SCAN rough single points on the proposed forms in our DFT code, 5 runs (186 atoms): 104 to 166 s each on 16 vCPUs (AMD EPYC 9755, Intel Xeon 6975P-C).", "r²SCAN relaxation in our DFT code, 61 runs (186 to 187 atoms): 12 to 60 s each on one H100.", "relaxations with a learned potential, and not DFT, 14 runs (186 atoms): 5 to 10 s each on one shared H100.", "r²SCAN single point with a search for lower states in our DFT code, 7 runs (186 atoms): 12 to 17 s each on one H100.", "HSE06 relaxation in our DFT code (187 atoms): 456 s on 16 vCPUs (AMD EPYC).", "HSE06 single point with a search for lower states in our DFT code, 17 runs (186 to 187 atoms): 39 to 73 s each on one H100.", "HSE06 relaxation in our DFT code, 19 runs (186 to 373 atoms): 19 to 114 s each on one H100.", "HISS single point with a search for lower states in our DFT code, 6 runs (186 atoms): 54 to 64 s each on one H100.", "HISS single point with a search for lower states in our DFT code (187 atoms): 71 s on one H200.", "TASK single point with a search for lower states in our DFT code, 6 runs (186 atoms): 13 to 18 s each on one H100.", "TASK single point with a search for lower states in our DFT code (187 atoms): 157 s on 16 vCPUs (AMD EPYC).", "HSE06 relaxation in our DFT code (374 atoms): 2,540 s on 60 vCPUs (Intel Xeon)."]}